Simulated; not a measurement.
{"material": "amorphous Si₇₈P₂₂ oxide", "family": "silicate glasses and oxynitrides", "design": {"base": "Si", "second": "P", "second_percent": 22, "third": null, "third_percent": 0, "fourth": null, "fourth_percent": 0, "nitrogen": 0}, "nominal_atomic_percent": {"O": 67.85, "P": 7.07, "Si": 25.08}, "method": "One cell of this glass, which learned potentials quenched from the melt and DFT then relaxed. One cell's values scatter about the glass's. Springs kept the hot anions from pairing. So fast a quench leaves more disorder than a real glass has, and the composition may really crystallise or unmix. VASP then calculated the cells in r²SCAN+rVV10 at one k-point, without spin. A learned potential proposes how the ions follow a strain or a field, and directions in which it slides are pinned. That can leave one cell's modulus a fifth too high. The moduli are Voigt's averages, an upper bound. Neighbours are counted within 1.32 times the cation's usual distance to its three nearest anions, and their means are over the cations. The mean bond length averages each kind of bond's median. The formation energy is from the elements' crystals and molecules, with no correction. The electrons' responses are plain r²SCAN's. The spectrum is of independent electrons on a finer mesh, with the empty bands raised by HSE06's shift. Tauc's line is fitted where α is 30,000 to 200,000 per cm, and no gap is given where it ends well below the cells' lowest transitions. The index is at 633 nm, from ε∞ in a finite field, with that spectrum's dispersion.", "check_against_measurements": {"summary": "Against measurements on dense films and bulk glasses of oxides and oxynitrides, this method's mean error, and its root-mean-square error in a change, were: density 1% low and 5% (45 cases); Young's modulus 18% low and 21% (29 cases); index 1% high and 3% (34 cases); dielectric constant κ 3% low and 37% (76 cases); Tauc gap 13% low and 23% (31 cases, and 1 with no value). Over amorphous materials of all sorts, they were 1% high and 2% for 50 bond lengths, and 1% high and 13% for 53 coordination numbers. No formation energy or thermal conductivity was compared.", "properties": {"density": {"bar": "met", "least_change_taken_as_resolved": "12%"}, "Young's modulus": {"bar": "missed, with an error in a change of 21% (23% among films), against a bar of 11% and 64% for predicting no change", "least_change_taken_as_resolved": "26%"}, "refractive index": {"bar": "missed, with an error in a change of 4.1% among films, against a bar of 3.5% and 19% for predicting no change", "least_change_taken_as_resolved": "7%"}, "dielectric constant κ": {"bar": "missed, with an error in a change of 37% (45% among films), against a bar of 15% and 90% for predicting no change", "least_change_taken_as_resolved": "57%"}, "Tauc gap": {"bar": "missed, with an error in a change of 23%, against a bar of 9% and 39% for predicting no change", "least_change_taken_as_resolved": "26%"}, "mean bond length": {"bar": "missed, with an error in a change of 2.7% among films, against a bar of 2% and 22% for predicting no change", "least_change_taken_as_resolved": "4%"}, "mean coordination number": {"bar": "missed, with an error in a change of 13% (15% among films), against a bar of 10% and 69% for predicting no change", "least_change_taken_as_resolved": "17%"}}}, "atoms_in_the_cell": {"O": 65, "P": 6, "Si": 25}, "density_g_per_cm3": 2.34, "youngs_modulus_gpa": 58.798, "mean_coordination": 4.0, "mean_bond_length_angstrom": 1.608, "formation_energy_ev_per_atom": -2.802, "static_dielectric_constant": 3.976, "refractive_index": 1.486, "tauc_gap_ev": 7.894, "bulk_modulus_gpa": 30.711, "shear_modulus_gpa": 24.895, "electronic_dielectric_constant": 2.185, "hse06_gap_between_levels_at_gamma_ev": 5.747, "failures": [], "structure_from_the_learned_potential": {"cubic_cell_side_angstrom": 11.111, "positions_angstrom": {"O": [[0.518, 0.622, 9.583], [1.0, 1.259, 0.942], [1.905, 2.061, 5.62], [3.473, 11.074, 5.414], [2.628, 8.717, 5.903], [10.438, 8.096, 1.212], [0.605, 8.413, 4.451], [5.341, 2.474, 9.003], [2.25, 9.893, 10.255], [5.473, 3.155, 6.488], [8.96, 5.642, 3.912], [8.045, 3.399, 10.376], [6.696, 4.566, 8.342], [1.032, 4.505, 6.897], [3.898, 4.423, 11.077], [10.638, 6.083, 5.551], [1.76, 7.094, 1.065], [3.26, 10.934, 1.258], [3.167, 5.143, 2.443], [10.824, 5.588, 0.136], [5.507, 8.391, 5.299], [0.22, 7.682, 9.97], [8.403, 5.919, 9.621], [0.743, 6.969, 7.536], [8.48, 8.233, 10.824], [5.996, 0.08, 8.07], [9.502, 1.309, 0.096], [9.218, 3.809, 8.108], [7.19, 2.262, 1.373], [0.176, 6.206, 2.998], [3.755, 6.759, 9.924], [4.382, 0.418, 10.13], [6.88, 6.984, 3.65], [7.719, 7.421, 6.038], [7.252, 4.779, 2.343], [9.019, 2.864, 2.963], [8.425, 6.784, 1.698], [1.48, 3.971, 0.989], [7.111, 8.072, 8.568], [8.94, 3.054, 5.624], [0.417, 9.518, 8.279], [11.09, 3.068, 10.261], [8.204, 1.401, 7.538], [6.504, 0.886, 5.606], [3.397, 2.449, 1.618], [9.519, 8.02, 7.842], [10.761, 1.837, 7.071], [6.621, 2.931, 3.99], [4.303, 7.186, 1.433], [1.77, 4.998, 9.687], [1.968, 6.409, 5.468], [10.902, 4.055, 4.175], [4.331, 2.138, 4.412], [2.561, 10.743, 7.857], [8.362, 9.36, 2.024], [7.934, 9.968, 6.817], [4.068, 4.618, 8.37], [4.67, 9.09, 10.88], [7.026, 0.911, 10.315], [2.187, 0.956, 3.312], [2.864, 7.599, 3.56], [0.885, 10.81, 5.915], [10.683, 1.456, 4.492], [6.218, 6.938, 10.774], [5.814, 5.791, 5.643]], "P": [[0.857, 5.87, 6.459], [10.554, 5.557, 4.066], [7.822, 6.078, 2.928], [6.278, 7.149, 5.347], [1.917, 7.879, 4.777], [8.9, 8.289, 1.216]], "Si": [[11.081, 1.536, 10.812], [0.303, 7.087, 0.356], [1.432, 10.52, 9.019], [0.503, 1.261, 5.818], [3.66, 10.337, 10.921], [2.428, 1.129, 1.738], [2.938, 6.738, 2.161], [9.294, 2.528, 7.128], [9.851, 2.802, 4.317], [2.993, 1.316, 4.665], [7.524, 7.253, 9.895], [4.714, 7.487, 11.016], [7.992, 1.943, 11.087], [5.368, 3.725, 7.986], [7.463, 3.146, 2.671], [8.051, 8.42, 7.275], [3.057, 3.989, 1.294], [8.094, 4.405, 9.118], [7.157, 0.272, 6.963], [5.747, 2.269, 5.175], [3.386, 5.187, 9.716], [0.707, 4.403, 10.765], [10.999, 8.027, 8.442], [5.692, 0.96, 9.387], [2.386, 10.294, 6.3]]}}, "structure_relaxed_by_dft": {"cubic_cell_side_angstrom": 11.101, "positions_angstrom": {"O": [[0.512, 0.602, 9.572], [1.008, 1.259, 0.929], [1.886, 2.055, 5.622], [3.466, 11.071, 5.402], [2.63, 8.708, 5.902], [10.43, 8.097, 1.213], [0.588, 8.386, 4.497], [5.322, 2.494, 9.009], [2.261, 9.87, 10.25], [5.466, 3.148, 6.493], [8.979, 5.633, 3.875], [8.049, 3.399, 10.361], [6.683, 4.578, 8.35], [1.056, 4.483, 6.9], [3.893, 4.432, 11.067], [10.642, 6.038, 5.539], [1.764, 7.082, 1.063], [3.26, 10.914, 1.273], [3.175, 5.137, 2.451], [10.796, 5.574, 0.161], [5.455, 8.27, 5.34], [0.21, 7.656, 9.963], [8.409, 5.926, 9.613], [0.714, 6.932, 7.53], [8.476, 8.244, 10.812], [5.956, 0.101, 8.052], [9.49, 1.302, 0.091], [9.207, 3.819, 8.089], [7.171, 2.265, 1.361], [0.21, 6.196, 3.0], [3.749, 6.771, 9.924], [4.363, 0.435, 10.132], [6.906, 6.992, 3.653], [7.726, 7.421, 6.026], [7.249, 4.79, 2.335], [9.008, 2.878, 2.942], [8.418, 6.801, 1.69], [1.481, 3.972, 0.991], [7.097, 8.067, 8.559], [8.934, 3.059, 5.603], [0.456, 9.482, 8.263], [11.087, 3.059, 10.244], [8.162, 1.425, 7.528], [6.484, 0.896, 5.584], [3.4, 2.443, 1.607], [9.505, 8.039, 7.838], [10.727, 1.817, 7.064], [6.606, 2.939, 3.974], [4.304, 7.193, 1.445], [1.758, 5.012, 9.689], [1.975, 6.4, 5.485], [10.905, 4.034, 4.149], [4.308, 2.161, 4.411], [2.573, 10.746, 7.853], [8.37, 9.378, 2.013], [7.898, 9.972, 6.81], [4.056, 4.637, 8.358], [4.688, 9.093, 10.875], [7.014, 0.914, 10.292], [2.171, 0.967, 3.31], [2.838, 7.596, 3.565], [0.884, 10.789, 5.918], [10.663, 1.436, 4.48], [6.22, 6.93, 10.774], [5.929, 5.693, 5.602]], "P": [[0.861, 5.842, 6.458], [10.565, 5.535, 4.048], [7.832, 6.083, 2.914], [6.306, 7.084, 5.336], [1.91, 7.865, 4.793], [8.897, 8.302, 1.211]], "Si": [[11.07, 1.526, 10.796], [0.3, 7.074, 0.366], [1.444, 10.502, 9.014], [0.487, 1.247, 5.815], [3.665, 10.329, 10.923], [2.427, 1.125, 1.735], [2.936, 6.732, 2.169], [9.271, 2.535, 7.113], [9.842, 2.788, 4.296], [2.979, 1.326, 4.66], [7.521, 7.255, 9.889], [4.718, 7.489, 11.016], [7.98, 1.942, 11.069], [5.356, 3.739, 7.982], [7.447, 3.151, 2.658], [8.036, 8.425, 7.265], [3.058, 3.987, 1.296], [8.091, 4.413, 9.109], [7.124, 0.289, 6.951], [5.731, 2.285, 5.163], [3.375, 5.2, 9.71], [0.698, 4.398, 10.761], [10.986, 8.009, 8.436], [5.669, 0.977, 9.379], [2.391, 10.285, 6.3]]}}, "run_times": ["melt and quench on the learned potential PET-MAD-S 1.6, 6 runs (96 to 103 atoms): 3,250 to 7,016 s each on 4 vCPUs (AMD EPYC, Intel Xeon).", "r²SCAN+rVV10 relaxation in VASP, 6 runs (96 to 103 atoms): 324 to 518 s each on 16 vCPUs (AMD EPYC, Intel Xeon).", "r²SCAN response to a field in VASP, 4 runs (96 to 103 atoms): 623 to 1,949 s each on 16 vCPUs (AMD EPYC, Intel Xeon).", "r²SCAN response to a field in VASP (again, by damped steps, as the Born charges had missed their sum rule), 3 runs (99 to 103 atoms): 948 to 2,749 s each on 16 vCPUs (AMD EPYC, Intel Xeon).", "r²SCAN+rVV10 force constants in VASP, 4 runs (96 to 103 atoms): 485 to 705 s each on 16 vCPUs (AMD EPYC, Intel Xeon).", "r²SCAN+rVV10 elastic constants in VASP, 6 runs (96 to 103 atoms): 597 to 1,178 s each on 16 vCPUs (AMD EPYC).", "HSE06 levels in VASP, 4 runs (96 to 103 atoms): 113 to 207 s each on 16 vCPUs (AMD EPYC, Intel Xeon).", "r²SCAN optical spectrum in VASP, 4 runs (96 to 103 atoms): 426 to 812 s each on 16 vCPUs (AMD EPYC, Intel Xeon)."]}